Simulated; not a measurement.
{"formula": "GaAl3N4", "space_group": "Cm", "property": "lattice thermal conductivity", "of": {"temperature_K": 600}, "method": {"name": "the phonons' Boltzmann equation with three-phonon, four-phonon and isotope scattering, and wave-like tunnelling between branches, on forces from r²SCAN", "program": "The DFT code, phono3py 4.13 and FourPhonon 1.3, with our own scripts for the force constants", "known_error": "In our test of r²SCAN near 300 K on 44 crystals that are bonded in three dimensions, it lay typically 13% above single crystals' measured values and 50% above polycrystals', and one in ten was off by a factor of 2."}, "notes": ["The conductivity is the ordered model's. Scattering by disorder is left out, so the disordered alloy's may be several times lower, above all where it mixes unlike masses.", "The conductivity is a mean over directions, for the perfect lattice as it is at 0 K, whether or not that survives to this temperature.", "The force constants were fitted to the forces in 178 randomly displaced supercells, with Born charges found by perturbation theory with r²SCAN.", "The strongest bonds set the cubic forces' share, which says little of a loosely held atom.", "The carriers' medians are weighted by the heat that each mode carries, and that of the free path needn't be the product of the other two. These medians follow whichever modes still carry the heat, so more scattering can raise them.", "Branches are counted from the lowest at each wavevector.", "The phonons' mesh has 1,350 wavevectors, and a listed mode's share of the heat is that of all its equivalent wavevectors together. The modes nearest Γ also stand for the longer waves that the mesh misses, so their shares, and those of the lowest frequencies, depend on the mesh.", "The grains' walls are taken to scatter every phonon.", "Wavevectors q are in the reciprocal axes of the conventional cell.", "The remaining notes are on the crystal's structure and ground state.", "The gap in r²SCAN is typically 20 to 30% too narrow, by our tests."], "structure": {"cell": {"a": 11.437, "b": 3.125, "c": 5.41, "beta": 118.23}, "sites": [["Ga", "2a", 0, 0, 0], ["Al", "2a", 0.2479, 0, 0.5825], ["Al", "2a", 0.4992, 0, 0.4999], ["Al", "2a", 0.7503, 0, 0.0836], ["N", "2a", 0.1937, 0, 0.1936], ["N", "2a", 0.4357, 0, 0.7633], ["N", "2a", 0.6886, 0, 0.6899], ["N", "2a", 0.9389, 0, 0.2791]], "relaxed_in": "r²SCAN", "starting_structure": "an ordered model of a disordered alloy, made by putting other elements into a structure from the Materials Project or the Crystallography Open Database and relaxing it with the learned potential PET-OMat"}, "values": {"conductivity_W_per_m_K": 58, "conductivity_by_axis_W_per_m_K": {"a": 50, "b": 69, "c": 55}, "principal_conductivities_W_per_m_K": [48, 55, 69], "isotopically_pure_conductivity_W_per_m_K": 58, "conductivity_in_100_nm_grains_W_per_m_K": 26, "lattice_thermal_diffusivity_mm2_per_s": 17, "isochoric_heat_capacity_MJ_per_m3_K": 3.4, "heat_carriers": {"median_free_path_nm": 170, "median_speed_km_per_s": 5.1, "median_lifetime_ps": 29, "percent_of_heat_capacity_that_carries_half_the_heat": 0.84}, "frequency_below_which_heat_is_carried_cm-1": {"50%": 114, "90%": 333}, "percent_of_heat_by_frequency_cm-1": {"0 to 50": 11, "50 to 100": 31, "100 to 150": 23, "150 to 200": 9, "200 to 250": 5, "250 to 300": 7, "300 to 350": 6, "350 to 400": 3, "400 to 450": 1, "over 450": 4}, "percent_of_heat_by_branch": {"1": 28, "2": 26, "3": 20, "4": 3, "5": 3, "6": 4, "7 to 24": 14}, "modes_that_carry_the_most_heat": [{"branch": 3, "at": "q = (0, 1/15, 0)", "equivalent_wavevectors": 2, "frequency_cm-1": 71, "speed_km_per_s": 9.5, "lifetime_ps": 100, "percent_of_heat": 2.4}, {"branch": 3, "at": "q = (1/5, 1/15, 0)", "equivalent_wavevectors": 4, "frequency_cm-1": 91, "speed_km_per_s": 9.0, "lifetime_ps": 57, "percent_of_heat": 1.8}, {"branch": 3, "at": "q = (1/5, 0, −1/9)", "equivalent_wavevectors": 2, "frequency_cm-1": 73, "speed_km_per_s": 9.6, "lifetime_ps": 80, "percent_of_heat": 1.7}, {"branch": 1, "at": "q = (1/5, 1/15, 0)", "equivalent_wavevectors": 4, "frequency_cm-1": 52, "speed_km_per_s": 5.5, "lifetime_ps": 140, "percent_of_heat": 1.6}, {"branch": 2, "at": "q = (1/5, 0, 0)", "equivalent_wavevectors": 2, "frequency_cm-1": 35, "speed_km_per_s": 5.2, "lifetime_ps": 280, "percent_of_heat": 1.6}, {"branch": 1, "at": "q = (1/5, 0, 0)", "equivalent_wavevectors": 2, "frequency_cm-1": 33, "speed_km_per_s": 5.0, "lifetime_ps": 310, "percent_of_heat": 1.6}, {"branch": 3, "at": "q = (0, 0, 1/9)", "equivalent_wavevectors": 2, "frequency_cm-1": 75, "speed_km_per_s": 9.5, "lifetime_ps": 76, "percent_of_heat": 1.6}, {"branch": 3, "at": "q = (1/5, 1/15, −1/9)", "equivalent_wavevectors": 4, "frequency_cm-1": 99, "speed_km_per_s": 9.1, "lifetime_ps": 48, "percent_of_heat": 1.6}], "heat_capacity_weighted_anharmonic_linewidth_percent_of_frequency": 0.64, "cubic_forces_at_classical_thermal_displacements_percent_of_harmonic": 18, "four_phonon_percent_of_heat_carrying_phonons_scattering": 5, "tunnelling_percent_of_conductivity": 0}, "ground_state": {"method": "r²SCAN", "program": "dft", "energy_above_hull_meV_per_atom": 5, "magnetic_order": "none"}, "notes_on_the_results": {"notes": ["The direction of the lowest principal value lies 1° from the normal to b and c.", "The conductivity would be 5% higher without four-phonon scattering, and 2% lower in the relaxation-time approximation.", "Our own correction for the longest sound waves, which phono3py's mesh samples poorly, gives 13% of the conductivity.", "A separate calculation of its harmonic spectrum, by frozen waves, found no imaginary mode at its own wavevectors."]}, "run_times": {"this_property": ["Drawing of randomly displaced supercells: 1 s on 4 vCPUs (AMD EPYC).", "r²SCAN single point, 182 runs: from 3 s (24 atoms, 2×2×2 k-mesh) to 33 s (40 atoms, 2×2×2 k-mesh) on 4 vCPUs, summing to 27 min.", "r²SCAN DFPT permittivity and Born charges with their ground state (8 atoms, 120 k-points, further k-points of its own for the field's response): 10 s on 4 vCPUs (AMD EPYC 9R45).", "phono3py and FourPhonon, phonon Boltzmann transport with three-phonon scattering and randomly sampled four-phonon processes, after a fit of force constants to given forces (8 atoms, 1,350 three-phonon q-points): 8.3 min on 16 vCPUs (AMD EPYC).", "Together these used 4.0 vCPU-hours."]}}